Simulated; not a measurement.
{"formula": "AlCrAsO6", "space_group": "P-31c", "property": "plasma frequency and Fermi velocity", "method": {"name": "r²SCAN+U (U = 1 eV on Cr)", "program": "The DFT code and BoltzTraP2 26.3.1", "known_error": "In our tests on 28 metals, its plasma frequencies missed the measured ones by 13% in the median and were mostly too high, most of all in the magnets Fe and FeSn, at 1.7 and 2.6 times the measured."}, "notes": ["BoltzTraP2 interpolated the bands from 2880 irreducible k-points. The sums over the Fermi surface are at 300 K, without spin–orbit coupling. The plasma frequency is Drude's, unscreened. All electrons are taken to have one mean free path λ, which isn't calculated. Correlations that make electrons heavier are left out.", "These figures depend on the U, and this method can leave a real Mott insulator metallic.", "These are the figures of the magnetic order that is given, and can change much with that order.", "The remaining notes are on the crystal's structure and ground state.", "r²SCAN+U can choose the wrong magnetic order, or give one to a crystal that really has none."], "caution": "The crystal's structure or ground state is in some doubt; see the notes after the results.", "values": {"plasma_frequency_eV": 1.65, "rms_fermi_velocity_1e5_m_per_s": 2.1, "resistivity_times_mean_free_path_1e-16_ohm_m2": 41.2, "lowest_plasma_frequency_eV": 1.2, "highest_plasma_frequency_eV": 2.3, "resistivity_times_mean_free_path_along_best_axis_1e-16_ohm_m2": 23.6, "resistivity_times_mean_free_path_along_worst_axis_1e-16_ohm_m2": 65.8, "spin_polarisation_of_current_percent": 100}, "structure": {"cell": {"a": 4.753, "c": 8.381}, "sites": [["Al", "2c", "1/3", "2/3", 0.25], ["Cr", "2b", 0, 0, 0], ["As", "2d", "2/3", "1/3", 0.25], ["O", "12i", 0.0081, 0.3466, 0.6314]], "relaxed_in": "r²SCAN+U (U = 1 eV on Cr)", "starting_structure": "a calculated one from the Alexandria database"}, "ground_state": {"method": "r²SCAN+U", "program": "dft", "energy_above_hull_meV_per_atom": 98, "magnetic_order": "ferromagnetic"}, "notes_on_the_results": {"notes": ["The plasma frequency is 1.20 eV in the ab plane and 2.30 along c, with a root mean square of 1.65.", "The resistivity times λ is 65.8 × 10⁻¹⁶ Ω m² in the ab plane and 23.6 along c, with a harmonic mean of 41.2.", "The mean plasma frequency is 1.65 eV for the majority spin and 0.00 eV for the minority spin, which add in squares. In these sums the two spins have 0.22 and 0.00 states per eV and atom. With one relaxation time, the current's spin polarisation is 100%, in favour of the majority spin.", "The remaining notes are on the crystal's structure and ground state.", "The Cr ions lie on a symmetry axis and, by a rough count from the net moment, may have their d level partly filled, and no run started from a Jahn–Teller distortion that alternates from ion to ion. So r²SCAN+U could have missed a gap that needs such a distortion, or an order of the orbitals or charges.", "The crystal comes out as a metal with its U, which suits insulators: a U favours moments, and an order of charges or orbitals that would open a gap can be missed."]}, "run_times": {"this_property": ["r²SCAN+U single point with band energies, 14 runs (18 atoms, 768 k-points, spin-polarised): from 27 s (bands at 72 k-points) to 63 s (bands at 576 k-points) on 16 vCPUs (AMD EPYC), summing to 10 min.", "BoltzTraP2, band interpolation and Boltzmann transport, 5 runs (18 atoms, 6 bands): from 4 s (72 irreducible k-points) to 71 s (2,880 irreducible k-points) on 4 vCPUs (AMD EPYC), summing to 93 s.", "Together these used 2.8 vCPU-hours."]}}